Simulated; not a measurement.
{"formula": "Ti2CoRhAs2", "space_group": "Pm", "property": "band gap", "method": {"name": "HSE06, without phonons or spin–orbit coupling, but for the values that name the coupling", "program": "dft", "known_error": "In our tests on eight compounds of Cr, Fe, Co or Ni without moments, HSE06's gap was always wider than the measured one, by 0.5 to 2.3 eV, about as much as it lay above plain r²SCAN's."}, "notes": ["In our tests on eight semiconductors of Ru or Ir, HSE06's gaps were 0.3 eV wider than measured on average, and r²SCAN's were the nearer in six.", "Coordinates of k are in the reciprocal axes of the conventional cell.", "The remaining notes are on the crystal's structure and ground state.", "r²SCAN puts the magnetic metals Cr, Fe and Co too low in energy beside many of their compounds, so one that has been made can seem unstable, most of all where that element is among its competing phases."], "values": {"band_gap_eV": 1.31, "gap_type": "indirect", "valence_top_at": "Γ", "conduction_bottom_at": "zone-boundary point k = (0.5, 0.5, −0.5)", "least_direct_gap_eV": 1.47, "least_direct_gap_at": "Γ", "band_gap_with_spin_orbit_eV": 1.29}, "structure": {"cell": {"a": 7.015, "b": 4.027, "c": 13.42, "beta": 99.64}, "sites": [["Ti", "1a", 0, 0, 0], ["Ti", "1a", 0.2406, 0, 0.7489], ["Ti", "1a", 0.4881, 0, 0.4868], ["Ti", "1a", 0.7526, 0, 0.2481], ["Ti", "1b", 0.2358, 0.5, 0.246], ["Ti", "1b", 0.48, 0.5, 0.9934], ["Ti", "1b", 0.7389, 0.5, 0.7446], ["Ti", "1b", 0.9893, 0.5, 0.4869], ["Co", "1a", 0.0566, 0, 0.1851], ["Co", "1a", 0.2997, 0, 0.9334], ["Co", "1a", 0.8048, 0, 0.4281], ["Co", "1b", 0.3011, 0.5, 0.4268], ["Rh", "1a", 0.5505, 0, 0.6794], ["Rh", "1b", 0.052, 0.5, 0.681], ["Rh", "1b", 0.555, 0.5, 0.1831], ["Rh", "1b", 0.8036, 0.5, 0.9345], ["As", "1a", 0.1178, 0, 0.3683], ["As", "1a", 0.3564, 0, 0.1178], ["As", "1a", 0.6037, 0, 0.8719], ["As", "1a", 0.8619, 0, 0.6089], ["As", "1b", 0.1236, 0.5, 0.8731], ["As", "1b", 0.3599, 0.5, 0.6081], ["As", "1b", 0.6179, 0.5, 0.3731], ["As", "1b", 0.8788, 0.5, 0.1252]], "relaxed_in": "r²SCAN", "starting_structure": "a calculated one from the Open Quantum Materials Database"}, "ground_state": {"method": "r²SCAN", "program": "dft", "energy_above_hull_meV_per_atom": 17, "band_gap_eV": 1.01, "magnetic_order": "none"}, "notes_on_the_results": {"notes": ["The gap with spin–orbit coupling is HSE06's, less the 0.02 eV that the coupling takes from the gap in r²SCAN on this structure."]}, "run_times": {"this_property": ["HSE06 single point with band energies (24 atoms, 40 k-points, bands at 4 k-points): 60 s on 32 vCPUs (AMD EPYC).", "r²SCAN+SOC single point with band energies (24 atoms, 30 k-points, with a search for the band edges over many further k-points): 4.4 min on 16 vCPUs (AMD EPYC).", "Together these used 1.7 vCPU-hours.", "Of these, the runs added for a study of the band edges with spin–orbit coupling (methods run: r²SCAN+SOC) used 70 vCPU-minutes.", "A calculation may also rest on runs that weren't added for it."]}}